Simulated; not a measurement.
{"formula": "TiCo3Ga2", "space_group": "P-3m1", "property": "magnetocrystalline anisotropy and orbital moments", "method": {"name": "r²SCAN with spin–orbit coupling, in the projected form, by second variation, summed by tetrahedra, without the spins' canting", "program": "dft", "known_error": "On 20 ferromagnetic metals in our tests, given their measured structures and orders, it had the measured easy direction for 16 and the anisotropy constant within a factor of two for 10, but another order can reverse its sign. r²SCAN has no unique form for spins that can tilt. On 60 random magnets with small cells, in the DFT code but with smearing, older PAW data and coarser k-meshes, the spin–orbit part in its multicollinear form, which we trust less, differed from the projected form's by a median of 21%, and had the other sign for 6."}, "notes": ["In the calculated order, spins are opposed in 1/3 of the Co2–Co2 pairs at 2.87 Å and in 1/3 of the Co1–Co2 pairs at 2.89 Å. An element's sites are numbered as they come in the structure. The real crystal's pattern can be another.", "The anisotropy is for 0 K, and includes the dipolar energy. We haven't tested the orbital moments against measurements.", "The remaining notes are on the crystal's structure and ground state.", "r²SCAN puts the magnetic metals Cr, Fe and Co too low in energy beside many of their compounds, so one that has been made can seem unstable, most of all where that element is among its competing phases.", "r²SCAN can give a metal moments that are too large, or that the real one lacks, and can choose the wrong order."], "caution": "Some of these results are doubtful; see the notes after them.", "structure": {"cell": {"a": 4.092, "c": 10.011}, "sites": [["Ti", "2d", "1/3", "2/3", 0.1683], ["Co", "2c", 0, 0, 0.2526], ["Co", "2d", "1/3", "2/3", 0.4182], ["Co", "2d", "1/3", "2/3", 0.9165], ["Ga", "1a", 0, 0, 0], ["Ga", "1b", 0, 0, 0.5], ["Ga", "2d", "1/3", "2/3", 0.669]], "relaxed_in": "r²SCAN", "starting_structure": "a calculated one from the Alexandria database"}, "values": {"anisotropy_constant_MJ_per_m3": 0.0021, "anisotropy_energy_meV_per_magnetic_atom": 0.0003, "hard_axis": "[0.50 1 0.24]", "direction_is_clear_of_the_k_point_error": false, "orbital_moments_μB": {"spins along a": {"Co1": 0.038, "Co2": 0.039, "Co3": 0.038}, "spins along [0.50 1 −0.52]": {"Co1": 0.037, "Co2": 0.04, "Co3": 0.038}}}, "ground_state": {"method": "r²SCAN", "program": "dft", "energy_above_hull_meV_per_atom": 8, "magnetic_order": "antiferromagnetic"}, "notes_on_the_results": {"notes": ["Spin–orbit coupling is added to the collinear state by second variation. In r²SCAN the spin moments within atomic spheres are Co1 ±1.07, Co2 ±0.93, Co3 ±1.13 μB.", "The easiest direction comes out as a. Spins along [0.50 1 −0.52] cost 0.0003 meV per magnetic atom more, and along [0.50 1 0.24], the hardest, 0.0715. The barrier between the first two is K = 0.002 MJ/m³, to within about 0.013 from the k-points and how they are summed. K is too near its error, so which direction is easier isn't settled. The order has less symmetry than the crystal, and this is for the domain whose spins are reversed by the shortest step along [110] and kept by that along a.", "In meV per magnetic atom, the energy along [0.50 1 −0.52] less that along a is made of −0.0001 from spin–orbit coupling in second variation with smearing, +0.0004 from removing the smearing and +0.0000 from the dipolar fields between the atoms (without a sample's shape). Half the change in each element's spin–orbit energy is Ti −0.0023, Co +0.0028, Ga −0.0004. That splits what two elements cause together equally between them, and would add up to the first part if second order were exact. The shares leave out what removing the smearing adds, so they are at best a rough guide to which element causes the anisotropy.", "Orbital moments are means over a site's atoms, projected on orthogonalised (Löwdin) atomic orbitals, in second variation, and positive where parallel to the atom's spin.", "The elements' parts nearly cancel, so second variation may be far off a self-consistent result.", "The dipolar part is summed over the spin density of the run without spin–orbit coupling. It leaves out each atom's field on itself, taking an atom to be all the points that lie nearest to it.", "In its projected form, r²SCAN sees the spin density only along the direction that is being tested, so a tilt of the spins away from that direction has no exchange field. Symmetry lets the spins cant when they lie along some of these directions. The projected form leaves out the energy of that canting, which can exceed the whole anisotropy, and reverse its sign.", "The finest k-mesh has 1,200 points. The directions' energies are summed on it by tetrahedra, which have no smearing but converge more slowly with the k-mesh. The density, the spin and orbital moments and the elements' shares have a Gaussian smearing of 0.1 eV. The PAW data and the cutoff, of 561 eV, are the defaults of the DFT code.", "The remaining notes are on the crystal's structure and ground state.", "In its magnetic order, a distortion strains the crystal by up to 2.5% and shifts atoms by up to 0.02 Å, which is averaged out in the structure that is given."]}, "run_times": {"this_property": ["r²SCAN single point (24 atoms, 150 k-points, spin-polarised): 23 s on 16 vCPUs (Intel Xeon).", "NumPy and SciPy, dipolar sum over the spin density: 9 s on 16 vCPUs (Intel Xeon).", "r²SCAN single point with force-theorem magnetic anisotropy, continued from the converged state (24 atoms, 150 k-points, 1,200-point k-mesh for the non-self-consistent bands, spin-polarised): 13 min on 16 vCPUs (Intel Xeon).", "Together these used 3.7 vCPU-hours."]}}